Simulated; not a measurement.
{"title": "On MgF₂(110), GeCl₄ hands one Cl to one Mg atom, and leaves with one of the surface's halogen atoms", "sort": "barrier of a ligand exchange", "process": "A model of a step in thermal atomic layer etching. Materials and reagents are varied systematically, so this pair needn't be a known or workable etch.", "equation": "F* + GeCl₄ → Cl* + GeFCl₃", "notation": "A star marks what is bound to the surface. Each gas is the one written molecule, though some would condense or form dimers, as those of Al and Ga do strongly.", "surface": "MgF₂(110). The reacting atom is one of the top Mg atoms, chosen for its low coordination. It starts with 5 F as neighbours, of which no F is terminal. Only paths that hand the ligand to that atom were searched.", "series": [{"series": "On fluorides and fluorinated surfaces, GeCl₄ hands one Cl to a metal atom, and leaves with one of the surface's halogen atoms", "what_changes": "the surface", "here": "MgF₂(110)"}, {"series": "On the (110) face of a rutile difluoride, GeCl₄ hands one Cl to a metal atom, and leaves with one of the surface's halogen atoms", "what_changes": "the compound", "here": "MgF₂"}, {"series": "On MgF₂(110), a reagent hands one Cl to one Mg atom, and leaves with one of the surface's halogen atoms", "what_changes": "the reagent", "here": "GeCl₄"}, {"series": "On MgF₂(110), MCl₄ hands one Cl to one Mg atom, and leaves with one of the surface's halogen atoms", "what_changes": "the central atom M", "here": "Ge"}], "method": {"slab": "The slab was cut from the crystal, at r²SCAN+rVV10's lattice, as a stoichiometric and nonpolar one whose ending the learned potential PET-MAD chose. Both its sides were relaxed in r²SCAN+rVV10 before its lowest atoms were held. For this record DFT relaxed all but the 40 held atoms of the slab's 144 (Mg₄₈F₉₆), in a periodic cell of 13.02 by 13.78 Å at 62° (1.58 nm²) that is 27.5 Å high.", "dft": "Plane-wave PAW DFT, with a cutoff of 570 eV (around which the plane waves fade out), the Γ point alone, Gaussian smearing of 0.02 eV and a dipole correction. Each gas is one molecule in a box, at the same cutoff. Structures were converged on r²SCAN+rVV10's own forces, to 0.03 eV/Å unless a doubt says otherwise, by our optimiser, in which a learned potential only chooses the next point. Each energy is then a single point with a search for lower electronic states, magnetic ones included. The values in HSE06-D3(BJ), rev-vdW-DF2, RPBE and ωB97M-V are such single points on r²SCAN+rVV10's structures, and not those methods' own minima or saddles. RPBE has no dispersion term, so can put a state that dispersion binds, as it does a large adsorbed molecule, far too high.", "search": "Paths were searched with the potential PET-MAD (PET-MAD-S 1.6, learned from r²SCAN without spin), with D3(BJ) added. From 64 choices of reacting atoms it relaxed 196 poses with the bonds half made, tried to climb from 33 of them to saddles, and drove the bonds from 20 other starts, and found 28 paths, repeats included. The choices were of these sorts: Ge goes to a bridging F that isn't bonded to that Mg atom; Ge goes to a bridging F of the same Mg atom. 3 of the lowest paths were then tried in DFT. The record gives one that runs downhill from the gas if there is one, and otherwise the lowest, preferring those without side reactions. Each saddle has a negative curvature in DFT, and was followed down on both sides. A lower path, or another reaction altogether, may exist. Any barrier between the gas and the path's start wasn't searched for in DFT. Where a path's products lie above its saddle, it was ranked mostly by their energy in the potential. The potential also searched for deeper bound states, from about 30 starts in which the ligand had already passed. In r²SCAN+rVV10, none had a rise to the products over 0.1 eV above the path's largest.", "zero_point_terms": "They are harmonic, from the vibrations of 6 atoms at and around the reacting bonds, with all the others held. None is given for a value whose free molecule isn't wholly among those atoms.", "warnings": "The optimiser's points go through the program's interface for dynamics, which can warn of a trajectory's energy whenever the search jumps to an unrelated structure. A real change of electronic state at a given structure shows against its single point, and is then listed as a doubt."}, "known_errors": ["This sort missed our check against the temperatures at which chlorosilanes begin to exchange Cl for F on fluoride powders, which tests only an order. Over 14 cases, the path's highest point over the free reagent in r²SCAN+rVV10 put 16 of 22 like pairs (73%) in the measured order, where the mark was 75% and chance gives 50%. No other reagent or sort of surface was tested. Si(CH₃)₄, which doesn't react, lay above SiCl₄ on 5 of the 5 fluorides that have both values, where the mark was 5 of 6. No single step's measured barrier was found.", "A search with twice the effort and another seed led DFT to a highest saddle or a product over 0.1 eV lower in 8 of 28 repeated cases (by up to 1.19 eV), and to another sort of outcome in 3. On bare oxides alone, it found a lower one in 4 of 7. A finer k-mesh changed 14 cases' energies by 0.003 eV on average (0.4% of their mean size), and by at most 0.01.", "Molecules and crystals passed our check of the changes between like cases, against measured or tabulated enthalpies, which include the vibrations that these energies lack. r²SCAN+rVV10's mean errors, with their shares of the enthalpies' mean size, were 0.17 eV (5%) for 19 sublimations of halides, 0.10 eV (9%) for 13 gaseous dimers and adducts, 0.31 eV (33%) for 9 gas reactions that each exchange two to four F for Cl (half of it from InF₃ alone) and 0.33 eV (35%) for 4 reactions that form gaseous acetylacetonates. In the first two groups its values mostly lie above the enthalpies. On r²SCAN+rVV10's structures the four shares were 4, 8, 50 and 52% in HSE06-D3(BJ); 11, 10, 39 and 46% in rev-vdW-DF2; 43, 42, 41 and 53% in RPBE; 4, 5, 35 and 24% in ωB97M-V.", "Energies are electronic ones, extrapolated to no smearing, with no zero-point, thermal or entropy terms and no spin–orbit coupling. They hold for this slab and coverage, and the slab's size wasn't varied for this case."], "reacting_bonds": {"site_and_mechanism": "Ge goes to a bridging F that isn't bonded to that Mg atom", "bonds_to_form": ["Cl146–Mg47", "Ge145–F133"], "bonds_to_break": ["Ge145–Cl146"], "bonds_free_to_break_or_stay": ["F133–Mg34", "F133–Mg36"]}, "outcome": "One saddle was found on the path. After that the atoms had to be dragged into the product's bonding, and fell out of it when they were let go, so the path's end is no minimum. The path's end lies 0.05 eV above the saddle, so the whole step needs more than its barrier. The step's largest rise is from the adsorbed complex to the products apart.", "values": [{"quantity": "barrier, for a part of the step", "definition": "The energy of the saddle less that of the adsorbed complex. The path itself starts 0.14 eV above the latter, and no barrier between those two was calculated.", "eV": {"r²SCAN+rVV10": 0.48, "HSE06-D3(BJ)": 0.53, "rev-vdW-DF2": 0.48, "RPBE": 0.59, "ωB97M-V": 0.51}, "agreement": "The slab's 4 methods with dispersion span 0.05 eV, or 10% of r²SCAN+rVV10's value.", "zero_point_term_to_add_eV": {"r²SCAN+rVV10": -0.01}}, {"quantity": "saddle's energy from the gas, for a part of the step", "definition": "The energy of the saddle less that of the reactants apart. It's negative where the saddle lies below the gas's level.", "eV": {"r²SCAN+rVV10": -0.28, "HSE06-D3(BJ)": -0.31, "rev-vdW-DF2": -0.12, "RPBE": 0.8, "ωB97M-V": -0.24}, "agreement": "The slab's 4 methods with dispersion agree on the sign, and span 0.19 eV, or 68% of r²SCAN+rVV10's value. RPBE, without dispersion, has the opposite sign to r²SCAN+rVV10."}, {"quantity": "largest rise", "definition": "Each method's own largest rise from one state to a later one, between the reactants and the products, among the states that it calculated. In r²SCAN+rVV10 it's from the adsorbed complex to the products apart.", "eV": {"r²SCAN+rVV10": 1.19, "HSE06-D3(BJ)": 1.24, "rev-vdW-DF2": 1.13, "RPBE": 0.8, "ωB97M-V": 1.16}, "agreement": "The slab's 4 methods with dispersion span 0.11 eV, or 9% of r²SCAN+rVV10's value."}, {"quantity": "adsorption energy", "definition": "The energy of the adsorbed complex less that of the reactants apart. It's negative where the gas binds, before it reacts. Only places near the reacting sites were searched.", "eV": {"r²SCAN+rVV10": -0.77, "HSE06-D3(BJ)": -0.84, "rev-vdW-DF2": -0.6, "RPBE": 0.21, "ωB97M-V": -0.75}, "agreement": "The slab's 4 methods with dispersion agree on the sign, and span 0.24 eV, or 31% of r²SCAN+rVV10's value. RPBE, without dispersion, has the opposite sign to r²SCAN+rVV10."}, {"quantity": "reaction energy", "definition": "The energy of the products apart less that of the reactants apart. It's negative where the step releases energy. The surface after was relaxed from this path's end, and may not be in its lowest form.", "eV": {"r²SCAN+rVV10": 0.42, "HSE06-D3(BJ)": 0.4, "rev-vdW-DF2": 0.53, "RPBE": 0.62, "ωB97M-V": 0.42}, "agreement": "The slab's 4 methods with dispersion agree on the sign, and span 0.13 eV, or 31% of r²SCAN+rVV10's value. RPBE, without dispersion, has the same sign as r²SCAN+rVV10."}], "notes": ["Once the gas had left, the ligand moved to another atom, from Mg47 to Mg34 and Mg36.", "Where two minima follow each other on the path, the saddle between them wasn't located. They can differ in conformation or in bonding.", "No rate is given, since the barrier or the vibrations that were calculated don't support one."], "states": {"about": "All of these are r²SCAN+rVV10's, unless a key names another method. An atom's number is its place in the cell, and a bonded neighbour is any atom within about 1.3 times the sum of the covalent radii, which at a saddle can be a mere contact. Energies count from the surface before the step, with any arriving gas far away. An imaginary wavenumber is from DFT's curvature along a direction that the optimiser's model gave, so its size is a lower limit. A slab's gap and edges are those of the whole thin slab at its k-points, surface states and underside included, so they aren't the material's own. Where a molecule has no bound empty level, its LUMO is a state of its box. The dipole is the whole cell's, and is positive where its positive end is on top.", "in_order": [{"state": "the surface before the step", "is": "a minimum", "lengths_Å": {"F133–Mg34": 1.9, "F133–Mg36": 1.9}, "bonded_neighbours_Å": {"Mg34": "F132 1.90, F133 1.90, F118 2.03, F117 2.03, F116 2.08, F119 2.08", "Mg36": "F134 1.90, F133 1.90, F120 2.03, F121 2.03, F119 2.08, F122 2.08", "Mg47": "F111 1.91, F96 1.96, F128 1.96, F121 1.96, F118 1.96", "F133": "Mg34 1.90, Mg36 1.90"}, "bader_charges_e": {"Mg34": 1.79, "Mg36": 1.79, "Mg47": 1.8, "F133": -0.89}, "gap_eV": {"r²SCAN+rVV10": 6.8, "HSE06-D3(BJ)": 8.13}, "band_edges_from_the_vacuum_eV": {"r²SCAN+rVV10": {"highest_filled": -9.2, "lowest_empty": -2.39}, "HSE06-D3(BJ)": {"highest_filled": -10.34, "lowest_empty": -2.21}}, "dipole_e_Å": 0.0}, {"state": "the arriving gas", "is": "a molecule of GeCl₄", "lengths_Å": {"Ge145–Cl146": 2.11}, "bonded_neighbours_Å": {"Ge145": "Cl149 2.11, Cl147 2.11, Cl148 2.11, Cl146 2.11", "Cl146": "Ge145 2.11"}, "bader_charges_e": {"Ge145": 1.98, "Cl146": -0.49}, "homo_lumo_gap_eV": {"r²SCAN+rVV10": 5.29, "HSE06-D3(BJ)": 6.33}}, {"state": "the adsorbed complex", "is": "a minimum off the path, the lowest that was found with the gas whole, which may lie at another site", "energy_eV": -0.77, "lengths_Å": {"Ge145–Cl146": 2.08, "Cl148–Mg47": 2.73, "Cl149–Mg46": 2.73}, "bonded_neighbours_Å": {"Mg46": "F107 1.94, F128 1.96, F118 1.97, F103 1.98, F126 1.98, Cl149 2.73", "Mg47": "F111 1.94, F128 1.96, F118 1.97, F96 1.97, F121 1.98, Cl148 2.73", "Ge145": "Cl146 2.08, Cl147 2.10, Cl149 2.14, Cl148 2.14", "Cl146": "Ge145 2.08", "Cl148": "Ge145 2.14, Mg47 2.73", "Cl149": "Ge145 2.14, Mg46 2.73"}, "bader_charges_e": {"Mg46": 1.79, "Mg47": 1.79, "Ge145": 1.98, "Cl146": -0.43, "Cl148": -0.52, "Cl149": -0.52, "sum over the atoms from the gas": 0.04}, "gap_eV": {"r²SCAN+rVV10": 4.79, "HSE06-D3(BJ)": 5.98}, "dipole_e_Å": 0.48, "other_bonds_since_the_reactants": "Mg46–Cl149 and Mg47–Cl148 formed"}, {"state": "the path's start", "is": "a minimum", "energy_eV": -0.63, "lengths_Å": {"Cl146–Mg47": 2.72, "Ge145–F133": 3.53, "Ge145–Cl146": 2.17, "F133–Mg34": 1.91, "F133–Mg36": 1.91}}, {"state": "the saddle", "is": "a saddle", "energy_eV": -0.28, "lengths_Å": {"Cl146–Mg47": 2.67, "Ge145–F133": 2.17, "Ge145–Cl146": 2.26, "F133–Mg34": 2.01, "F133–Mg36": 2.02}, "angles_deg": {"Ge145–Cl146–Mg47": 122, "Cl146–Ge145–F133": 79, "Mg34–F133–Ge145": 138, "Mg36–F133–Ge145": 120}, "imaginary_wavenumber_per_cm": 33, "bonded_neighbours_Å": {"Mg34": "F132 1.88, F118 1.99, F133 2.01, F117 2.02, F116 2.03, F119 2.03", "Mg36": "F134 1.90, F121 1.98, F120 2.01, F122 2.01, F133 2.02, F119 2.02", "Mg47": "F111 1.97, F96 1.97, F118 1.98, F128 1.98, F121 1.99, Cl146 2.67", "F133": "Mg34 2.01, Mg36 2.02, Ge145 2.17", "Ge145": "Cl148 2.11, Cl147 2.15, Cl149 2.17, Cl146 2.26, F133 2.17", "Cl146": "Ge145 2.26, Mg47 2.67"}, "bader_charges_e": {"Mg34": 1.79, "Mg36": 1.79, "Mg47": 1.79, "F133": -0.86, "Ge145": 2.02, "Cl146": -0.57}, "gap_eV": {"r²SCAN+rVV10": 3.81, "HSE06-D3(BJ)": 4.85}, "dipole_e_Å": -0.21}, {"state": "intermediate 1", "is": "a minimum", "energy_eV": -0.4, "lengths_Å": {"Cl146–Mg47": 2.74, "Ge145–F133": 1.87, "Ge145–Cl146": 2.34, "F133–Mg34": 2.07, "F133–Mg36": 2.07}, "other_bonds_since_the_reactants": "Mg42–Cl149 formed"}, {"state": "the path's end", "is": "no minimum, but the point to which the atoms were dragged", "energy_eV": -0.24, "lengths_Å": {"Cl146–Mg47": 2.46, "Ge145–F133": 1.83, "Ge145–Cl146": 2.82, "F133–Mg34": 2.12, "F133–Mg36": 2.12}, "other_bonds_since_the_reactants": "Mg42–Cl149 formed"}, {"state": "the surface after the step", "is": "a minimum", "lengths_Å": {"Cl146–Mg47": 3.77}, "bonded_neighbours_Å": {"Mg34": "F132 1.89, F118 2.02, F117 2.02, F116 2.05, F119 2.06, Cl146 2.39", "Mg36": "F134 1.89, F121 2.02, F120 2.02, F122 2.05, F119 2.06, Cl146 2.39", "Mg47": "F111 1.92, F96 1.96, F128 1.96, F121 1.97, F118 1.97", "Cl146": "Mg34 2.39, Mg36 2.39"}, "bader_charges_e": {"Mg34": 1.78, "Mg36": 1.78, "Mg47": 1.8, "Cl146": -0.84}, "gap_eV": {"r²SCAN+rVV10": 5.3, "HSE06-D3(BJ)": 6.14}, "band_edges_from_the_vacuum_eV": {"r²SCAN+rVV10": {"highest_filled": -7.89, "lowest_empty": -2.58}, "HSE06-D3(BJ)": {"highest_filled": -8.53, "lowest_empty": -2.39}}, "dipole_e_Å": -0.18, "other_bonds_since_the_reactants": "Mg34–Cl146 and Mg36–Cl146 formed"}, {"state": "the leaving gas", "is": "a molecule of GeCl₃F", "lengths_Å": {"Ge145–F133": 1.71}, "bonded_neighbours_Å": {"F133": "Ge145 1.71", "Ge145": "F133 1.71, Cl147 2.10, Cl148 2.10, Cl149 2.10"}, "bader_charges_e": {"F133": -0.69, "Ge145": 2.17}, "homo_lumo_gap_eV": {"r²SCAN+rVV10": 5.62, "HSE06-D3(BJ)": 6.67}}]}, "structures": {"about": "Positions in Å of the reacting groups and the atoms that hold them, with the vacuum along +z. The minima and saddles are r²SCAN+rVV10's. The slab is periodic in its plane, so two bonded atoms may be printed a cell apart.", "the path's start": "Mg34 6.50 1.51 13.92; Mg36 6.50 4.56 13.92; Mg47 3.24 3.04 13.80; F96 2.00 4.57 13.82; F111 3.28 3.04 11.85; F116 6.50 0.00 12.51; F117 8.53 1.53 13.89; F118 4.48 1.50 13.92; F119 6.50 3.04 12.52; F120 8.53 4.55 13.89; F121 4.48 4.58 13.92; F122 6.50 6.08 12.51; F128 2.00 1.50 13.81; F132 6.55 -0.01 15.06; F133 6.48 3.04 15.07; F134 6.55 6.08 15.06; Ge145 4.35 3.03 17.89; Cl146 2.71 3.03 16.47; Cl147 3.43 3.03 19.79; Cl148 5.46 1.28 17.62; Cl149 5.46 4.79 17.61", "the saddle": "Mg34 6.52 1.47 13.86; Mg36 6.52 4.59 13.78; Mg47 3.31 3.05 13.81; F96 2.06 4.57 13.91; F111 3.23 3.02 11.84; F116 6.55 -0.02 12.49; F117 8.54 1.54 13.95; F118 4.53 1.49 13.84; F119 6.58 3.00 12.53; F120 8.53 4.54 13.86; F121 4.55 4.59 13.58; F122 6.60 6.12 12.48; F128 2.06 1.52 13.94; F132 6.54 -0.01 15.03; F133 6.36 3.06 15.08; F134 6.41 6.02 15.02; Ge145 5.97 3.44 17.19; Cl146 3.90 3.72 16.33; Cl147 5.46 4.53 18.98; Cl148 6.04 1.39 17.67; Cl149 8.01 4.16 17.03", "the surface after the step": "Mg34 6.52 1.45 13.93; Mg36 6.52 4.62 13.93; Mg47 3.28 3.04 13.73; F96 2.04 4.55 13.92; F111 3.25 3.04 11.81; F116 6.52 -0.02 12.51; F117 8.54 1.51 13.87; F118 4.50 1.50 13.85; F119 6.52 3.04 12.61; F120 8.54 4.57 13.87; F121 4.50 4.57 13.85; F122 6.52 6.10 12.51; F128 2.04 1.52 13.92; F132 6.52 -0.07 15.06; F134 6.52 6.14 15.06; Cl146 6.48 3.04 15.72"}, "run_times": ["search for a molecule's low forms with the learned potential OrbMol-v2, 2 runs (5 atoms): 9 to 12 s each on 8 vCPUs (AMD EPYC).", "search for the step's paths with the learned potential PET-MAD and D3(BJ) (149 atoms): 6,000 s on 16 vCPUs (AMD EPYC).", "r²SCAN+rVV10 relaxation, with the learned potential PET-MAD choosing the steps, 10 runs (144 to 149 atoms): 34 to 380 s each on 16 vCPUs (AMD EPYC, Intel Xeon).", "r²SCAN+rVV10 single point, with a search for lower electronic states, 14 runs (144 to 149 atoms): 64 to 331 s each on 16 vCPUs (AMD EPYC, AMD EPYC 9755, Intel Xeon, Intel Xeon 6975P-C, Intel Xeon Platinum 8259CL).", "r²SCAN+rVV10 relaxation of a molecule in the DFT code, with the learned potential PET-MAD choosing the steps, 3 runs (5 atoms): 16 to 40 s each on 8 vCPUs (AMD EPYC, Intel Xeon).", "r²SCAN+rVV10 single point of a molecule in the DFT code, with a search for lower electronic states, 5 runs (5 atoms): 28 to 122 s each on 8 vCPUs (AMD EPYC, Intel Xeon).", "r²SCAN+rVV10 search for saddles and their ends in the DFT code, with the learned potential PET-MAD choosing the steps (149 atoms): 3,466 s on 16 vCPUs (Intel Xeon).", "rev-vdW-DF2 single point of a molecule in the DFT code, with a search for lower electronic states, 4 runs (5 atoms): 21 to 37 s each on 8 vCPUs (AMD EPYC).", "RPBE single point of a molecule in the DFT code, with a search for lower electronic states, 4 runs (5 atoms): 11 to 94 s each on 8 vCPUs (AMD EPYC, Intel Xeon).", "HSE06-D3(BJ) single point of a molecule in the DFT code, with a search for lower electronic states, 2 runs (5 atoms): 38 to 41 s each on 8 vCPUs (AMD EPYC).", "ωB97M-V single point of a molecule in the DFT code, with a search for lower electronic states, 2 runs (5 atoms): 113 to 128 s each on 8 vCPUs (AMD EPYC).", "rev-vdW-DF2 single point, with a search for lower electronic states, 3 runs (144 atoms): 40 to 191 s each on 16 vCPUs (AMD EPYC, Intel Xeon).", "RPBE single point, with a search for lower electronic states, 3 runs (144 atoms): 31 to 46 s each on 16 vCPUs (AMD EPYC, Intel Xeon).", "HSE06-D3(BJ) single point, with a search for lower electronic states, 2 runs (144 atoms): 271 to 545 s each on 16 vCPUs (AMD EPYC, Intel Xeon).", "ωB97M-V single point, with a search for lower electronic states, 2 runs (144 atoms): 1,179 to 1,637 s each on 16 vCPUs (AMD EPYC, Intel Xeon).", "rev-vdW-DF2 single points on 3 structures in the DFT code, with a search for lower electronic states (149 atoms): 560 s on 16 vCPUs (Intel Xeon).", "RPBE single points on 3 structures in the DFT code, with a search for lower electronic states (149 atoms): 528 s on 16 vCPUs (Intel Xeon Platinum 8259CL).", "HSE06-D3(BJ) single points on 3 structures in the DFT code, with a search for lower electronic states (149 atoms): 52 s on one H100.", "ωB97M-V single points on 3 structures in the DFT code, with a search for lower electronic states (149 atoms): 110 s on one H100.", "r²SCAN+rVV10 force constants by finite differences in the DFT code, 4 runs (144 to 149 atoms): 398 to 870 s each on 16 vCPUs (Intel Xeon, Intel Xeon 6975P-C).", "r²SCAN+rVV10 force constants by finite differences in the DFT code, 2 runs (5 atoms): 61 to 177 s each on 8 vCPUs (AMD EPYC, Intel Xeon).", "search for bound states with the learned potential PET-MAD and D3(BJ) (149 atoms): 477 s on 16 vCPUs (AMD EPYC).", "HSE06-D3(BJ) single point, with a search for lower electronic states (144 atoms): 17 s on one H100.", "ωB97M-V single point, with a search for lower electronic states (144 atoms): 32 s on one H200.", "search for low forms with the learned potential PET-MAD and D3(BJ) (144 atoms): 1,220 s on 16 vCPUs (AMD EPYC).", "r²SCAN+rVV10 relaxation of a molecule in the DFT code, with the learned potential OrbMol-v2 choosing the steps, 2 runs (5 atoms): 15 to 29 s each on 16 vCPUs (AMD EPYC).", "HSE06-D3(BJ) single point of a molecule in the DFT code, with a search for lower electronic states, 2 runs (5 atoms): 8 to 9 s each on one H200.", "ωB97M-V single point of a molecule in the DFT code, with a search for lower electronic states, 2 runs (5 atoms): 12 to 21 s each on one H200."]}